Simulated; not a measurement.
{"formula": "TaMo2Cr", "space_group": "P4mm", "property": "optical response and colour of a metal", "method": {"name": "r²SCAN", "program": "dft", "known_error": "In our tests on 21 metals, its reflectance near 633 nm missed the measured one by 4 percentage points in the median, but by 19 to 28 in copper, TiN and AuAl₂, and in an earlier test by 38 in VN."}, "notes": ["The spectrum is that of independent particles, without local fields or spin–orbit coupling. The free electrons' damping isn't calculated, but taken as 0.1 eV. The transitions between bands are smeared by 0.1 eV, and their lifetimes, which would smooth peaks and dips, are left out.", "A reflectance is a flat surface's at normal incidence, and the colour is that of its mirror reflection in daylight. They and ε are means over polarisations. The film is free-standing and has that mean ε, and the sunlight is AM1.5G. The sphere is far smaller than the wavelength, and a value for a range is a mean over photon energy.", "These are the figures of the magnetic order that is given, and can change much with that order. The plasma energy and colour can be far off if the moments are false.", "The lowest plasmon is taken as the first energy at which ε₁ rises through zero with an ε₂ under 2, or under 5 if that zero is sharp. The strongest peak of energy loss can lie far higher. Over 8 eV ε₁ often grazes zero, so the plasmon can be many eV wide, and another zero could have counted. Its energy hasn't been tested against measurement.", "The remaining notes are on the crystal's structure and ground state.", "r²SCAN puts the magnetic metals Cr, Fe and Co too low in energy beside many of their compounds, so one that has been made can seem unstable, most of all where that element is among its competing phases.", "r²SCAN can give a metal moments that are too large, or that the real one lacks, and can choose the wrong order."], "structure": {"cell": {"a": 3.118, "c": 6.253}, "sites": [["Ta", "1a", 0, 0, 0], ["Mo", "1a", 0, 0, 0.4849], ["Mo", "1b", 0.5, 0.5, 0.7336], ["Cr", "1b", 0.5, 0.5, 0.2479]], "relaxed_in": "r²SCAN", "starting_structure": "a calculated one from the Alexandria database"}, "values": {"unscreened_plasma_energy_of_free_electrons_eV": 5.82, "least_unscreened_plasma_energy_over_polarisations_eV": 5.4, "polarisation_of_plasmon_and_onset": "across c", "lowest_plasmon_eV": 11.25, "interband_onset_eV": null, "reflectance_percent": {"450 nm": 59, "550 nm": 57, "633 nm": 58, "650 nm": 58}, "permittivity_at_633_nm": {"ε1": 2.6, "ε2": 29}, "interband_ε2": {"0.5 eV": 76, "0.75 eV": 44, "1 eV": 40, "1.25 eV": 39, "1.5 eV": 32, "2 eV": 28, "3 eV": 24, "5 eV": 16}, "colour_CIELAB": {"L*": 81, "a*": 0, "b*": -1, "C*": 1}, "sunlight_absorbed_by_an_opaque_piece_percent": 36, "daylight_through_a_10_nm_film_percent": 15, "width_of_hyperbolic_range_eV": 0.0, "absorption_of_a_small_sphere_in_water_um2_per_um3": {"400 to 700 nm": 9.3, "700 to 1350 nm": 4.0}, "mean_interband_ε2_from_800_to_2500_nm": 44}, "ground_state": {"method": "r²SCAN", "program": "dft", "energy_above_hull_meV_per_atom": 147, "magnetic_order": "antiferromagnetic"}, "notes_on_the_results": {"notes": ["The free electrons' plasma energy is 5.82 eV (6.0 across c and 5.4 along c). The plasmon is given for light polarised across c, where the crystal conducts best. That polarisation's ε₁ first rises through zero at 1.80 eV, but with an ε₂ of 28 that is too damped to count as a plasmon. The lowest zero that is sharp, or has little loss, is the plasmon at 11.25 eV.", "For light polarised across c, the ε₂ of the transitions between bands is already over 1 at 0.3 eV, the lowest energy that is looked at, so no onset is given. A clear window, in which it stays under 1 just above the plasmon, is looked for only where the plasmon lies under 5 eV.", "The absorption of a small sphere of it in water has no strong, clear peak between 0.5 and 5 eV, but rises to 31 μm² per μm³ by 5 eV. The sphere's plasmon needs ε₁ near −3.5 and a small ε₂.", "From 2.47 eV to 2.72 eV, ε₁ is negative for one polarisation and positive for another, and that is the widest of several such stretches. But to count as hyperbolic it has to be larger in size than ε₂ in both, and no such range is 0.05 eV wide. Within that stretch it comes nearest at 2.61 eV, where ε is 1.8 + 29i across c and −1.6 + 28i along c."]}, "run_times": {"this_property": ["r²SCAN single point with independent-particle optics (8 atoms, 726 k-points, 363-point k-mesh for the optics, 134 bands, k·p interpolation between the k-points, spin-polarised): 5.5 min on 4 vCPUs (Intel Xeon)."]}}